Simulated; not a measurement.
{"title": "A matched pair for the selective deposition of TaN: Ta(NtBu)(NMe₂)₃, with BuSH as the inhibitor, on W(110) and on SiO₂", "precursor": "Ta(NtBu)(NMe₂)₃ [(tert-butylimido)tris(dimethylamido)tantalum]", "inhibitor": "BuSH [butanethiol]", "co-reactant": "NH₃ [ammonia]", "series": ["Selective deposition: Ta(NtBu)(NMe₂)₃ [(tert-butylimido)tris(dimethylamido)tantalum], after BuSH [butanethiol], on two surfaces. The first is each member in turn, and the second is amorphous SiO₂ with 4.1 OH per nm²", "Selective deposition: each precursor, after BuSH [butanethiol], on two surfaces. The first is bare W(110), and the second is amorphous SiO₂ with 4.1 OH per nm²"], "method": "Plane-wave PAW DFT, on periodic slabs. Learned potentials quenched any glass and proposed the poses and paths, and r²SCAN+rVV10 refined the lowest, so it gives the structures, bond lengths and charges. The other functionals' energies are single points on those structures, with hybrids only where the slab has a gap. A lower pose or path may exist, and only a few sorts of first reaction were searched. On a layer those were up to three sorts at what is left of the surface, and one attack on the inhibitor.", "known_errors": "Such calculations failed our test of whether they predict a measured selectivity. A kinetic rule, which we fixed beforehand, turned their energies into a call of growth on one surface, on the other, or with no selectivity. It was right for 22 of 50 published cases (44%), where always saying “no selectivity” is right for 25. Of the 25 selective cases it got 6 and had 3 backwards, and it called 9 of the other 25 selective. Where all the functionals agreed it was right for 19 of 38. On 24 further cases it got 11, as does that same guess. This tests the slabs, the energies and that rule together, and says nothing of any one energy's accuracy. The simpler comparisons of rates that are given here weren't tested themselves, and neither they nor the methods' agreement should be read as a forecast of whether or where a film grows. Each surface is one small, ideal patch, which is taken to stay as it is. A rate is that of the most reactive site that was found, however scarce, so a face with few such sites can seem as reactive as one with many. Steps, grain boundaries, dirt, later reactions, the precursor's decomposition in the gas and the growth of nuclei are left out, so a ratio of first steps' rates isn't a film's selectivity. This method's transition states missed our check against measurements: r²SCAN+rVV10 put 18 of 19, mostly of small molecules on silicon and metals, lower against the gas than experiments do, and was off by 0.38 eV on average (76% of their mean size, or 3.7 decades in a rate at 250 °C), and rev-vdW-DF2 by 0.30 eV (59%). A second check judged r²SCAN+rVV10's mean errors by pass marks that we fixed beforehand. Its measurements are mostly of small molecules, and its desorptions mostly of weakly bound ones, near 200 K. The 55 free-energy barriers to desorption from metals were 22% off, mostly too high, which passes, but is no better than guessing one value for all (rev-vdW-DF2 was 30% off, mostly too low, and misses). Without Au and Ag r²SCAN+rVV10's error is 32%, which would miss. The 31 on bare oxides and graphite were 18% off, which passes (rev-vdW-DF2 was 29% off, and misses). The 20 prefactors of desorption were 1.5 decades off, mostly too high, which only just passes, but is no better than guessing one value for all. The 16 free-energy barriers to a first reaction on metals were 26% off, mostly too low, which misses (rev-vdW-DF2 was 26% off, mostly too low, and misses). The 14 free-energy barriers to a layer's decomposition on metals were 51% off, mostly too high, which misses, and is no better than guessing one value for all (rev-vdW-DF2 was 50% off, and misses). The worst was four times too high, in a perfect layer that left its fragments no free site, and 3 more layers gave no value. The 10 chances that a precursor reacts at a collision were 4.2 decades off, too high in 8, which misses, and is no better than guessing one value for all (rev-vdW-DF2 was 4.0 decades off, too high in 8, and misses). About half of those references are our estimates from the dose that saturates a face, whereas the calculation is for its best site. The 12 chances that H₂ or CH₄ reacts at a collision with a metal were 1.6 decades off, too high in 12, which passes (rev-vdW-DF2 was 1.0 decades off, too high in 10, and passes). The 43 full layers' densities were 27% off, which misses. On metals the outcome was right for 42 of 43 molecules that react on heating, and 18 of 27 that leave whole, which misses. Another 5 of its slowest cases hadn't ended. No rate was checked for a precursor of Mo, Ru or Hf, on a native oxide, or for any precursor on a layer. The SiO₂ slab isn't in its lowest form. The values here count from the slab as it was prepared, unless they say otherwise.", "definitions": "Energies are electronic ones, in eV, with no zero-point term. A binding energy, a top and a reaction energy count from the surface and the molecule apart, and are negative where they lie lower. A reaction's top is its highest saddle, or what stands in for one, and its products may lie higher still. Its barrier is that top above the whole molecule's bound state, as it's given. No barrier was searched between that state and the gas or a path's start, so the desorption barrier is taken as the binding's size. A reaction's values are those of the site where its path was followed, and its product may lie lower at another. A table of the fastest reaction's rates takes each method's own fastest at each temperature. But on a layer each reaction's way in from the gas was followed too, and gives the top where it's the harder step. A layer's loss counts from the intact layer, with any co-reactant apart. It's that of one of the better-held molecules, so a weaker one may go sooner, and the last ones later. A method that has no value for it is given r²SCAN+rVV10's in the fates. Those and the uptakes are a freshly dosed layer's, before any co-reactant. A star marks what is bound to the surface, and ·H a molecule or ligand that has taken up a hydrogen.", "rates": {"about": "Rates are by transition-state theory, from each named method's energies on r²SCAN+rVV10's structures, with a value for each temperature. The spread is the range of the methods' logarithms. rev-vdW-DF2 and optB88-vdW are close kin, so their agreement shows little. Gases are ideal, with their translation, rigid rotation, symmetry number and spin. Calculated vibrations are r²SCAN+rVV10's harmonic ones, of the whole molecule and of the surface's light atoms that it engages. A small imaginary one counts as real, and any under 50 cm⁻¹ is raised to that. Estimated vibrations come from a rule of ours, which turns a gas's rigid motions into soft vibrations and is fitted to calculated ones, so their prefactors are only typical ones. On 919 calculated states, most of them outside that fit, it misses the free energy's thermal part by 12% on average (about 13-fold in a rate at 280 °C), and by far more with bulky ligands, so it's shifted to match a like calculated state where there is one. For a bulky precursor that is bonded or reacting on an insulator's layer, that shift instead comes from fits of ours to how tightly its structure is held, made on about 4,000 calculated states. With each face left out in turn, they miss those states' thermal part by 5% on average (about threefold in a rate at 250 °C). They're less sure in the most crowded states, and at a top that is no saddle. On a conductor's layer the same fits are used, and are less sure, since they were made on insulators. They're corrected there by half of their mean miss on the clean face, for that precursor or else for others. Every site is taken to cover 0.2 nm², to match the calculated one, to ignore its neighbours and to trap each molecule that strikes it while it's empty. Desorption follows from that by detailed balance. “At once” marks a constant over kT/h, about 10¹³ s⁻¹, where this theory fails and no spread is given. A reaction's rate is how fast an unreacted site is converted for good, if that were its only reaction. A product can fall back until its by-product leaves, or until a further step uses it up, which is assumed to take a second. Only the time that a site spends unreacted is counted, so a rate can exceed that step's. A reaction with no barrier, whose product lies below the bound molecule, is taken straight from the gas, with no wait as that molecule, so its rate is an upper limit. A layer's group that leaves as a molecule counts as lost only once it's in the gas. An H atom that splits off an arriving molecule on a metal is assumed not to return. The rate includes the wait for a molecule, so it can't exceed the collisions, and methods that all reach that limit may still differ on the barrier. Tunnelling, other conformers and a weakly bound molecule's free gliding are left out, so the spread isn't the whole error. These are single steps on an ideal face, and not rates of growth.", "celsius": [150, 250, 350], "pressures_Pa": {"precursor": 10, "inhibitor": 100, "co-reactant": 100}}, "surfaces": {"W(110)": {"is": "bare W(110)", "work_function_eV": {"r²SCAN+rVV10": 4.99}}, "SiO₂": {"is": "amorphous SiO₂ with 4.1 OH per nm²", "note": "This is one patch of 1.5 nm² of one glass, whose sites differ from each other and from other patches'. It has strained small rings, and hollows about 5 Å deep.", "slab's_band_edges_from_the_vacuum_eV": {"r²SCAN+rVV10": {"highest_filled": -8.15, "lowest_empty": -1.93}, "HSE06-D3(BJ)": {"highest_filled": -9.09, "lowest_empty": -1.75}}}}, "precursor_on_the_clean_surfaces": {"W(110)": {"cell": "1.13 nm², 64 atoms before the gas, 3×3 k-points and 510 eV", "whole_molecule": {"held_by": "4 bonds between its Ta and the face's W and 3 bonds between its N and the face's W", "shortest_distances_Å": {"its Ta to the face's W": 2.68, "its N to the face's W": 2.01}, "its_most_stretched_bond": "Ta–N, by 15%", "bader_charge_of_the_bound_molecule_e": -0.94, "binding_energy_eV": {"r²SCAN+rVV10": -4.6, "rev-vdW-DF2": -3.99, "optB88-vdW": -4.01, "spread": "0.61 eV (13%)"}, "vibrations": "calculated", "desorption": {"log10_prefactor_per_second_at_250_C": 24.0, "log10_rate_constant_per_second": {"r²SCAN+rVV10": [-30.7, -20.2, -13.1], "rev-vdW-DF2": [-23.5, -14.4, -8.2], "optB88-vdW": [-23.6, -14.5, -8.3], "spread": [7.2, 5.8, 4.9]}}}, "fastest_reaction_by_r²SCAN+rVV10_at_250_C": {"equation": "Ta(NtBu)(NMe₂)₃ → C₁₀H₂₆N₄Ta* + H*, by C–H scission", "doubts": ["Some of these results are doubtful; see the notes after them."], "sort": "scission of one of its C–H bonds", "lengths_at_its_top_Å": {"C–H, parting": 1.29}, "bader_charge_of_the_gas's_atoms_at_its_end_e": -1.84, "reaction_energy_eV": {"r²SCAN+rVV10": -5.89, "rev-vdW-DF2": -5.08, "optB88-vdW": -4.92, "spread": "0.97 eV (16%)"}, "vibrations": "calculated and estimated", "log10_prefactor_per_second_at_250_C": 13.4, "notes_on_the_results": {"doubts": ["Its reaction energy is that of a lower form of the product, to which no way was calculated."]}}, "other_reactions": [{"equation": "Ta(NtBu)(NMe₂)₃ → Ta(NtBu)(NMe₂)₂* + NMe₂*", "r²SCAN+rVV10": {"reaction_energy_eV": -4.91}}, {"equation": "Ta(NtBu)(NMe₂)₃ → Ta(NMe₂)₃* + NtBu*", "doubts": ["Some of these results are doubtful; see the notes after them."], "r²SCAN+rVV10": {"reaction_energy_eV": -5.51}, "notes_on_the_results": {"doubts": ["On its path the molecule comes near its periodic image, so the values include that contact.", "Its reaction energy is that of a lower form of the product, to which no way was calculated."]}}]}, "SiO₂": {"cell": "1.45 nm², 101 atoms before the gas, 1×1 k-points and 540 eV", "whole_molecule": {"held_by": "1 hydrogen bond between its N and the face's H", "shortest_distances_Å": {"its N to the face's H": 1.63}, "its_most_stretched_bond": "Ta–N, by 3%", "bader_charge_of_the_bound_molecule_e": 0.14, "binding_energy_eV": {"r²SCAN+rVV10": -1.41, "rev-vdW-DF2": -1.31, "optB88-vdW": -1.71, "HSE06-D3(BJ)": -1.52, "ωB97M-V": -1.38, "spread": "0.40 eV (28%)"}, "vibrations": "calculated", "desorption": {"log10_prefactor_per_second_at_250_C": 20.2, "log10_rate_constant_per_second": {"r²SCAN+rVV10": [4.3, 7.4, 9.4], "rev-vdW-DF2": [5.4, 8.3, 10.2], "optB88-vdW": [0.7, 4.4, 6.9], "HSE06-D3(BJ)": [2.9, 6.3, 8.5], "ωB97M-V": [4.6, 7.6, 9.6], "spread": [4.7, 3.9, 3.3]}}}, "fastest_reaction_by_r²SCAN+rVV10_at_250_C": {"equation": "O–H* + Ta(NtBu)(NMe₂)₃ → O–Ta(NtBu)(NMe₂)₂* + HNMe₂", "doubts": ["Some of these results are doubtful; see the notes after them."], "sort": "exchange of its NMe₂ with the face's O–H", "lengths_at_its_top_Å": {"O–H, parting": 1.55, "H–N, forming": 1.07, "Ta–O, forming": 3.28}, "reaction_energy_with_the_by_product_in_the_gas_eV": {"r²SCAN+rVV10": -1.34, "rev-vdW-DF2": -1.25, "optB88-vdW": -1.52, "HSE06-D3(BJ)": -1.52, "ωB97M-V": -1.43, "spread": "0.27 eV (20%)"}, "the_same_with_the_product_settled_to_a_lower_form_which_the_rates_do_not_use_eV": {"r²SCAN+rVV10": -1.51, "rev-vdW-DF2": -1.41, "optB88-vdW": -1.68, "HSE06-D3(BJ)": -1.66, "ωB97M-V": -1.52, "spread": "0.27 eV (18%)"}, "desorption_barrier_of_the_by_product_eV": {"r²SCAN+rVV10": 0.79, "rev-vdW-DF2": 0.67, "optB88-vdW": 0.79, "HSE06-D3(BJ)": 0.67, "ωB97M-V": 0.8, "spread": "0.13 eV (16%)"}, "vibrations": "calculated", "log10_prefactor_per_second_at_250_C": 12.2, "notes_on_the_results": {"doubts": ["Another proposed path, which might be lower, came to nothing in DFT.", "Its saddle is very loose, or another motion's."]}}, "other_reactions": [{"equation": "O–H* + Ta(NtBu)(NMe₂)₃ → O–Ta(NHtBu)(NMe₂)₃*", "r²SCAN+rVV10": {"reaction_energy_eV": -2.49}, "notes_on_the_results": {"doubts": ["No barrier was found."]}}]}}, "inhibitor_on_the_clean_surfaces": {"W(110)": {"cell": "1.13 nm², 64 atoms before the gas, 3×3 k-points and 510 eV", "whole_molecule": {"held_by": "2 bonds between its S and the face's W", "shortest_distances_Å": {"its S to the face's W": 2.42}, "bader_charge_of_the_bound_molecule_e": -0.22, "binding_energy_eV": {"r²SCAN+rVV10": -2.16, "rev-vdW-DF2": -1.87, "optB88-vdW": -1.83, "spread": "0.33 eV (15%)"}, "vibrations": "calculated", "desorption": {"log10_prefactor_per_second_at_250_C": 18.3, "log10_rate_constant_per_second": {"r²SCAN+rVV10": [-6.5, -1.8, 1.4], "rev-vdW-DF2": [-3.0, 1.1, 3.8], "optB88-vdW": [-2.5, 1.5, 4.2], "spread": [4.0, 3.3, 2.8]}}}, "fastest_reaction_by_r²SCAN+rVV10_at_250_C": {"equation": "BuSH → SBu* + H*, by S–H scission", "doubts": ["Some of these results are doubtful; see the notes after them."], "sort": "scission of its S–H bond", "bader_charge_of_the_gas's_atoms_at_its_end_e": -1.09, "vibrations": "calculated", "notes_on_the_results": {"doubts": ["No barrier was found on the path to its product, so its rate is an upper limit."]}}, "other_reactions": [{"equation": "BuSH → C₄H₉* + S* + H*, in which further bonds part too", "doubts": ["Some of these results are doubtful; see the notes after them."], "notes_on_the_results": {"doubts": ["Bonds other than its own changed too, and the energies include that.", "A path with a saddle 0.62 eV lower was passed over, for its poorer product or its other stages.", "Its reaction energy is that of a lower form of the product, to which no way was calculated."]}}]}, "SiO₂": {"cell": "1.45 nm², 101 atoms before the gas, 1×1 k-points and 540 eV", "whole_molecule": {"held_by": "2 hydrogen bonds between its S and the face's H", "shortest_distances_Å": {"its S to the face's H": 2.17}, "bader_charge_of_the_bound_molecule_e": 0.09, "binding_energy_eV": {"r²SCAN+rVV10": -0.94, "rev-vdW-DF2": -0.9, "optB88-vdW": -1.14, "HSE06-D3(BJ)": -1.03, "ωB97M-V": -0.94, "spread": "0.24 eV (26%)"}, "vibrations": "calculated", "desorption": {"log10_prefactor_per_second_at_250_C": 17.4, "log10_rate_constant_per_second": {"r²SCAN+rVV10": [7.6, 9.5, 10.8], "rev-vdW-DF2": [8.1, 9.9, 11.1], "optB88-vdW": [5.2, 7.5, 9.1], "HSE06-D3(BJ)": [6.5, 8.6, 10.0], "ωB97M-V": [7.6, 9.5, 10.8], "spread": [2.9, 2.4, 2.0]}}}, "fastest_reaction_by_r²SCAN+rVV10_at_250_C": {"equation": "OH* + BuSH → SBu* + H₂O", "sort": "condensation of its S–H with the face's O–H group", "lengths_at_its_top_Å": {"S–H, parting": 1.68, "Si–O, parting": 1.74, "H–O, forming": 1.16, "Si–S, forming": 2.47}, "desorption_barrier_of_the_by_product_eV": {"r²SCAN+rVV10": 0.2, "rev-vdW-DF2": 0.06, "optB88-vdW": 0.13, "HSE06-D3(BJ)": 0.06, "ωB97M-V": 0.17, "spread": "0.14 eV (70%)"}, "vibrations": "calculated", "log10_prefactor_per_second_at_250_C": 11.9}, "other_reactions": [{"equation": "BuSH → SBu* + H*, by S–H scission, opening one of the face's Si–O bonds", "notes_on_the_results": {"doubts": ["At 250 °C its product mostly falls back.", "A path with a saddle 0.12 eV lower was passed over, for its poorer product or its other stages."]}}]}}, "inhibitor_layers": {"W(110)": {"form": "a layer of C₄H₉S from BuSH, held by S–W bonds (BuSH → C₄H₉S* + ½ H₂)", "molecules_in_the_cell": 9, "molecules_per_nm2": 6.1, "height_Å": 8.1, "bonds_to_the_face": {"S–W": {"for_each_molecule": 2.9, "mean_Å": 2.48}}, "share_of_the_face_hidden_from_above": 0.99, "widest_opening_from_above_Å": 0.4, "widest_opening_with_one_missing_Å": 3.0, "energy_of_adding_the_first_eV": {"r²SCAN+rVV10": -2.84, "rev-vdW-DF2": -2.58, "optB88-vdW": -2.56, "spread": "0.28 eV (10%)"}, "loss_by_heat": {"equation": "C₄H₉S* → C₄H₉* + S*", "doubts": ["Some of these results are doubtful; see the notes after them."], "vibrations": "calculated and estimated", "notes_on_the_results": {"doubts": ["By r²SCAN+rVV10 at 250 °C its product mostly falls back, so its rate of crossing is an upper limit on its decomposing by this path.", "In C₄H₉S* → C₄H₉* + S* nothing was followed to the gas. Its products were reached by no joined path, and may still lie far above their lowest places. So the molecule may decompose nearly as fast as it crosses that top.", "Its reaction energy is that of a lower form of the product, to which no way was calculated.", "The layer is crowded, in that its weakest molecule gains 0.6 eV less than a lone one in r²SCAN+rVV10. Any one molecule's loss can relieve that, so a fast loss may only thin the layer."]}}, "loss_by_NH₃": {"equation": "C₄H₉S* + NH₃ → BuSH + NH₂*", "doubts": ["Some of these results are doubtful; see the notes after them."], "vibrations": "calculated", "notes_on_the_results": {"doubts": ["This is of NH₃'s binding. The face has rearranged under the bound molecule, in that 1 of its W–S bonds parted. The binding includes that, and no barrier to it was searched for.", "The layer is crowded, in that its weakest molecule gains 0.6 eV less than a lone one in r²SCAN+rVV10. Any one molecule's loss can relieve that, so a fast loss may only thin the layer."]}}}, "SiO₂": {"form": "a layer of C₄H₉S from BuSH, held by S–Si bonds, in place of some of the face's OH (BuSH + OH* → C₄H₉S* + H₂O)", "molecules_in_the_cell": 5, "molecules_per_nm2": 3.4, "height_Å": 3.5, "bonds_to_the_face": {"S–Si": {"for_each_molecule": 1.0, "mean_Å": 2.11}}, "share_of_the_face_hidden_from_above": 0.94, "widest_opening_from_above_Å": 1.6, "widest_opening_with_one_missing_Å": 2.4, "face's_protons_left_in_the_cell": {"O–H": 1}, "energy_of_adding_the_first_eV": {"r²SCAN+rVV10": 0.24, "rev-vdW-DF2": 0.19, "optB88-vdW": 0.06, "HSE06-D3(BJ)": 0.06, "ωB97M-V": 0.2, "spread": "0.18 eV (75%)"}, "notes_on_the_results": {"doubts": ["By r²SCAN+rVV10 this form wouldn't be taken up in 100 s at 100 Pa and then stay for a second, between 100 and 300 °C, so the layer may not form.", "At 200 °C, with the inhibitor at 100 Pa and what it gives off at 0.1 Pa, this layer's free energy is about 1.7 eV a cell above that of the clean face, by r²SCAN+rVV10 and a lone molecule's thermal terms. So it would fill only with more of the inhibitor, or less of that gas."]}}}, "precursor_on_a_full_layer": {"W(110)": {"note": "These take the layer as given, though r²SCAN+rVV10 doesn't show it to stay at 150 or 250 or 350 °C.", "cell": "1.48 nm², with 210 atoms in the slab and its layer, 2×2 k-points and a cutoff of 510 eV", "not_searched": ["The clean face's reaction Ta(NtBu)(NMe₂)₃ → Ta(NMe₂)₃* + NtBu* wasn't searched here."], "whole_molecule": {"held_by": "no bond or hydrogen bond, going by distances", "shortest_distances_Å": {"its Ta to an inhibitor's H": 3.37}, "height_of_its_Ta_above_the_undisturbed_layer's_highest_heavy_atom_Å": 4.3, "bader_charge_of_the_bound_molecule_e": 0.01, "binding_energy_eV": {"r²SCAN+rVV10": -0.59, "rev-vdW-DF2": -0.52, "optB88-vdW": -0.8, "spread": "0.28 eV (47%)"}, "vibrations": "estimated", "desorption": {"log10_rate_constant_per_second": {"r²SCAN+rVV10": ["at once", "at once", "at once"], "rev-vdW-DF2": ["at once", "at once", "at once"], "optB88-vdW": [11.5, "at once", "at once"]}}}}, "SiO₂": "It wasn't calculated, since this layer isn't shown to stay at any of these temperatures, by any of the methods."}, "precursor_on_a_layer_with_one_molecule_missing": {"W(110)": {"note": "These take the layer as given, though r²SCAN+rVV10 doesn't show it to stay at 150 or 250 or 350 °C.", "cell": "1.48 nm², with 196 atoms in the slab and its layer, 2×2 k-points and a cutoff of 510 eV", "not_searched": ["The clean face's reaction Ta(NtBu)(NMe₂)₃ → Ta(NMe₂)₃* + NtBu* wasn't searched here."], "whole_molecule": {"held_by": "no bond or hydrogen bond, going by distances", "shortest_distances_Å": {"its H to an inhibitor's H": 2.15}, "height_of_its_Ta_above_the_undisturbed_layer's_highest_heavy_atom_Å": 3.0, "bader_charge_of_the_bound_molecule_e": 0.01, "binding_energy_eV": {"r²SCAN+rVV10": -0.74, "rev-vdW-DF2": -0.63, "optB88-vdW": -0.97, "spread": "0.34 eV (46%)"}, "vibrations": "estimated", "desorption": {"log10_rate_constant_per_second": {"r²SCAN+rVV10": [12.3, "at once", "at once"], "rev-vdW-DF2": ["at once", "at once", "at once"], "optB88-vdW": [9.5, 11.5, 12.8]}}}, "notes_on_the_results": {"doubts": ["The search met a form of the layer that lies 0.20 eV below the one that it was given, and its energies count from that."]}}, "SiO₂": "It wasn't calculated, since this layer isn't shown to stay at any of these temperatures, by any of the methods."}, "comparison": {"about": "These are calculated steps on ideal slabs, and no forecast of whether or where a film grows, even where the methods agree. A rule that we built on such steps called 22 of 50 published cases of selective deposition rightly (44%), where always saying “no selectivity” gets 25. What follows comes from the same states as the rates above. The precursor's uptake is how often an empty site gains it for at least a second. Where the bound molecule stays that long, every collision is assumed to count, less any that a calculated saddle before that state turns back. Otherwise it's the collisions times the chance of its likeliest reaction that leaves its central atom there. It has a range where a product can fall back or carry that atom off, or where the whole molecule, if it ignored its neighbours, would fill most sites but leaves within a second, as the further step that uses that state up takes a second or no time. Where r²SCAN+rVV10 has a by-product leave within that second, its calculated exit is the further step, and gives no range. By our own criterion the inhibitor stays where a lone molecule takes the layer's form within 100 s at 100 Pa, and then can't return to the gas within a second. A form that loses an H to a metal, or an acidic one to a bare metallic nitride's N or a metal's adsorbed O (whose hop to the metal is assumed), stays instead unless it's over 0.2 eV uphill in free energy, with that H adsorbed or gone as H₂ at 0.1 Pa, and always where we lack the H's energy. The layer is then taken to be complete, unless heat removes one of its molecules, or takes one over the top of a scission on a metal (other than a β hydrogen's), within a second, which may only thin it, and the precursor then has no rate. Nor has it where a form that wouldn't last crosses such a top, or loses one of two fragments other than H, sooner than it returns to the gas. Otherwise, where no form stays the surface is taken to be clean, though a few molecules may still break there, and where only another form does, whose layer wasn't calculated, the precursor has no rate. A layer is full by our own cut-off on what a further molecule gains, and a missing molecule's site is as it was before the inhibitor came. Further bonds, cross-links and reactions of a molecule's leftover ligands are left out, and only a few sorts of loss were searched. A form that has given off a by-product is assumed not to return, though on a hydroxylated oxide it might, by taking a neighbouring OH's proton.", "the_inhibitor's_fate": {"W(110)": {"r²SCAN+rVV10": ["thins or decomposes", "thins or decomposes", "thins or decomposes"], "rev-vdW-DF2": ["thins or decomposes", "thins or decomposes", "thins or decomposes"], "optB88-vdW": ["thins or decomposes", "thins or decomposes", "thins or decomposes"]}, "SiO₂": {"r²SCAN+rVV10": ["reacts too slowly to stay", "reacts too slowly to stay", "reacts too slowly to stay"], "rev-vdW-DF2": ["reacts too slowly to stay", "reacts too slowly to stay", "reacts too slowly to stay"], "optB88-vdW": ["reacts too slowly to stay", "reacts too slowly to stay", "reacts too slowly to stay"], "HSE06-D3(BJ)": ["reacts too slowly to stay", "reacts too slowly to stay", "reacts too slowly to stay"], "ωB97M-V": ["reacts too slowly to stay", "reacts too slowly to stay", "reacts too slowly to stay"]}}, "log10_of_the_precursor's_uptake_on_W(110)_over_that_on_SiO₂": {"without the inhibitor": {"r²SCAN+rVV10": [0.0, 0.0, 0.1], "rev-vdW-DF2": [0.0, 0.0, 0.1], "optB88-vdW": [0.0, 0.0, 0.0], "spread": [0.0, 0.0, 0.1]}}, "at_250_C": {"without the inhibitor": "By r²SCAN+rVV10, on W(110) the precursor binds by 4.6 eV and stays, and is assumed to be taken up at every collision, which is an upper limit, as any barrier on its way in is left out. On SiO₂ the precursor is taken up by reacting (O–H* + Ta(NtBu)(NMe₂)₃ → O–Ta(NtBu)(NMe₂)₂* + HNMe₂), at about 10^4 s⁻¹. Its calculated uptake is within tenfold on the two by all 3 methods. It's over 1 s⁻¹ on both by all 3 methods."}}, "run_times": {"about": "Measured hours of all the calculations that this pair draws on, most of which other records share. A card is a GPU.", "programs": ["dft", "dft", "PET-MAD-S 1.6.0", "dft-python", "simple-dftd3 1.7"], "r²SCAN+rVV10": {"core_hours": 2056.14}, "rev-vdW-DF2": {"core_hours": 221.15}, "optB88-vdW": {"core_hours": 251.35}, "HSE06-D3(BJ)": {"core_hours": 27.14, "card_hours": 0.09}, "ωB97M-V": {"core_hours": 77.89, "card_hours": 0.15}, "searches, and other runs": {"core_hours": 682.84, "card_hours": 0.23}}}